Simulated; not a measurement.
{"formula": "LiTaO3", "space_group": "R3c", "property": "point defect", "of": {"defect": "interstitial As"}, "method": {"name": "HSE06 supercell at one k-point, with the atoms relaxed from where r²SCAN left them after a search in PBEsol, and corrected for its size, with r²SCAN's changes of energy in a larger supercell of 190 atoms", "program": "VASP 6.6.1, with our DFT code for the band gap and the permittivities, and pydefect 0.10.1 for the correction", "known_error": "This sort of defect wasn't checked systematically, but donors' levels deeper than 0.1 eV were 0.3 eV from measured ones on average, and anion vacancies' 0.5 eV; those tests had no larger supercell and no relaxation in the hybrid. This method failed a later check on impurities of many sorts, though it would have passed without the cases in Ge. It missed 11 of 52 measured levels, and we allowed at most a fifth. With each missed one put at a band edge, it was off by 17% of the gap on average, and a guess of mid-gap by 24%. That leaves out 54 more, which it hadn't settled or hadn't been run for. Of the 33 in hosts other than Ge it missed 2, and was off by 9%, against that guess's 24%."}, "notes": ["Charges from +5 to −3 were calculated, in a supercell of 80 atoms whose images lie 10.3 Å apart. There, at one mean-value k-point, away from Γ, VASP relaxed 44 defect structures with PBEsol, and then, with r²SCAN, the best at each charge that the defect held. A relaxation stops, often at its first step in the second functional, once it is predicted to gain under 4 meV more in the first or 8 meV in the second, and that gain is counted. One that runs out of steps may have up to 50 meV left. The size correction (after Kumagai and Oba) uses a static permittivity of 33 to 39 by axis.", "In such a compound of Ta, HSE06's gap may be too wide as well as too narrow, and the levels' depths err with it.", "The remaining notes are on the crystal's structure and ground state.", "In a wide-gap oxide of Ti, V, Nb, Ta, Mo or W, the gap in r²SCAN is typically 0 to 15% below the measured edge of absorption, by our tests.", "With spin–orbit coupling a gap in r²SCAN is usually too narrow, so it needn't be nearer the real one than the gap without."], "caution": "Some of these results are doubtful; see the notes after them.", "structure": {"cell": {"a": 5.136, "c": 13.8}, "sites": [["Li", "6a", 0, 0, 0], ["Ta", "6a", 0, 0, 0.2168], ["O", "18b", 0.0471, 0.3437, 0.2856]], "relaxed_in": "r²SCAN", "starting_structure": "a measured one from the Crystallography Open Database"}, "values": {"host_band_gap_eV": 5.41, "stable_charges": [5, 3, -1, -3], "transition_levels": [{"charges": "+5/+3", "above_valence_band_eV": 2.69, "below_conduction_band_eV": 2.71}, {"charges": "+3/-1", "above_valence_band_eV": 4.32, "below_conduction_band_eV": 1.09}, {"charges": "-1/-3", "above_valence_band_eV": 4.5, "below_conduction_band_eV": 0.91}]}, "ground_state": {"method": "r²SCAN", "program": "our DFT code", "energy_above_hull_meV_per_atom": 0, "magnetic_order": "none"}, "notes_on_the_results": {"notes": ["VASP then relaxed the perfect cell and nine of the defect's structures in HSE06, on the same lattice. The perfect cell's atoms moved by up to 0.02 Å, which gained 0.08 eV, and the defect's structures were given the same moves beforehand. The valence-band top is the perfect cell's highest level, moved by r²SCAN's step from its k-point to the true top. The gap of 5.41 eV is HSE06's by our DFT code on r²SCAN's structure, plus the 0.02 eV by which relaxing widened it at the cell's k-point. These values leave out spin–orbit coupling, which narrows the ground state's gap by 0.13 eV.", "With r²SCAN, VASP also relaxed the states that are stable or nearly so in a larger supercell, of 190 atoms whose images lie 13.7 Å apart, and corrected them likewise. That changed their energies by +0.24 eV at +5, +0.09 eV at +4, +0.08 eV at +3, −0.04 eV at +2, −0.04 eV at +1, −0.11 eV at 0, −0.20 eV at −1, −0.20 eV at −2 and −0.13 eV at −3. HSE06 wasn't run in that cell, and its energies at those charges are given the same changes.", "As the Fermi level rises through the gap, the defect's charge goes from +5 to +3, then −1, then −3. (+5/+3) lies 2.69 eV above the valence-band top and 2.71 eV below the conduction-band bottom. It takes more than one electron at once (negative U), and there the charge +4 lies 0.48 eV higher. (+3/−1) lies 4.32 eV above the valence-band top and 1.09 eV below the conduction-band bottom. It takes more than one electron at once (negative U), and there the charge +2 lies 0.26 eV higher, +1 lies 0.58 eV higher and 0 lies 0.49 eV higher. (−1/−3) lies 4.50 eV above the valence-band top and 0.91 eV below the conduction-band bottom. It takes more than one electron at once (negative U), and there the charge −2 lies 0.52 eV higher.", "Counting from the valence-band top, the study from r²SCAN's energies, in HSE06's gap of 5.39 eV on r²SCAN's structure, has (+5/+3) at 2.62 eV; (+3/−1) at 4.28 eV; (−1/−3) at 4.43 eV.", "At a charge of −3, it has 2 Li at 2.26 to 2.52 Å, 4 Ta at 2.49 to 2.65 Å and 4 O at 2.55 to 2.69 Å, and one O atom has moved 1.3 Å away from it. At a charge of −1, it has 2 O at 2.05 Å and 1 Li at 2.30 Å, and one Li atom has moved 1.4 Å away from it. At a charge of +3, it has 4 O at 1.87 to 2.28 Å, and one Li atom has moved 3.1 Å away from it. At a charge of +5, it has 6 O at 1.84 Å, and one Li atom has moved 1.8 Å away from it.", "At a charge of +1 it can rearrange, but the best such structure that was found misses being stable by 0.58 eV where it comes nearest: it has 2 O at 1.84 to 2.20 Å, and one Li atom has moved 1.9 Å away from it.", "The defect's own relaxation in HSE06 gained 0.03 eV at +5, 0.03 eV at +4, 0.08 eV at +3, 0.02 eV at +2, 0.03 eV at +1, 0.04 eV at 0, 0.03 eV at −1, 0.03 eV at −2 and 0.02 eV at −3.", "The following capture's numbers are only for information, and aren't settled, since one of its two states isn't counted as stable. At a charge of +4 the defect can capture a hole from the valence-band top, which frees 3.17 eV. The atoms then rearrange, by 46.1 amu^½ Å in mass-weighted distance, and give 1.65 eV to phonons, so the emission peaks at 1.52 eV. Of that relaxation, 0.72 eV is the correction for the cell's size, mostly for the ions' polarisation beyond it. The motion and its forces are only those within the cell. An atom moves by 1.5 Å or more, so that distance is too long if a like site lies nearer. By the forces that set off that motion, the phonons' mean energy is 74 meV, and so the Huang–Rhys factor is 22. That makes the band 0.82 eV wide at half its height in the cold, and 0.87 eV at 300 K. The two states' parabolas cross 0.35 eV up, which is the classical barrier to capture without light. Any error in HSE06's gap passes into these energies. This capture is at the level (+5/+4), 3.17 eV above the valence-band top and 2.23 eV below the conduction-band bottom. That isn't among the levels above, since the state at a charge of +4 misses being stable by 0.48 eV where it comes nearest. In that state, with one unpaired electron and 72% of the atoms' spin on one As and three O, it has 6 O at 1.93 to 2.07 Å, and one Li atom has moved 3.1 Å away from it.", "At a charge of +5 at least one starting structure didn't settle, or rearranged the whole cell, and is left out. At a charge of +5 the correction for the cell's size is 1.9 eV. It takes the charge as a point, and hasn't been tested here at so high a charge, so what rests on that state is less sure than usual.", "Each charge's spin was chosen at a k-point that splits degenerate levels, and in PBEsol unless another came close there, so a higher one may be the true one. Only its likeliest places were calculated, so a lower one may have been missed. At a charge of +3 it has pushed one Li so far that it may have taken that atom's site, and left that atom as the interstitial. The two may then cost less apart. Only the nearest neighbours are listed, so longer bonds may be left out.", "The functionals r²SCAN, HSE06 and DD-RSH-CAM agree that this defect can turn positive (a donor level) or negative (an acceptor level), and that it is stable at a charge of +5, +3, −1 and −3. A level counts here however deep it is, and needn't dope the crystal. Of the levels that can be compared, (+5/+3) differs most: r²SCAN, HSE06 and DD-RSH-CAM put it 49%, 50% and 54% of the way up their gaps, and differ by 5% of the gap. These results aren't independent: each hybrid starts from r²SCAN's structures and spins and tries no other charge, and r²SCAN takes HSE06's band edges.", "The remaining notes are on the crystal's structure and ground state.", "Learned potentials relaxed some other structures of this formula and put them higher, and DFT didn't calculate them, so one may still be lower."]}, "run_times": {"this_property": ["Our DFT code, r²SCAN single point (10 atoms, 108 k-points): 4 s on 4 vCPUs (Intel Xeon 6975P-C).", "Our DFT code, HSE06 single point with band energies (10 atoms, 4×4×4 k-mesh, bands at 3 k-points): 14 s on 16 vCPUs (Intel Xeon).", "Our DFT code, r²SCAN single point with band energies (10 atoms, 6×6×6 k-mesh, bands at 4 k-points): 6 s on 4 vCPUs (AMD EPYC 9R45).", "Our DFT code, r²SCAN DFPT Γ-point phonons, permittivity and Born charges with their ground state (10 atoms, 108 k-points, further k-points of its own for the field's response): 42 s on 4 vCPUs (Intel Xeon Platinum 8259CL).", "pydefect, finite-size charge corrections, 68 runs: 1 to 4 s each on 4 vCPUs (AMD EPYC), summing to 3.2 min.", "Its runs, timed or not, include those on the perfect crystal, and the semilocal search for the defect's structures."]}}